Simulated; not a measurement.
{"formula": "Ge7F16", "space_group": "Cc", "property": "surface energy and band edges", "of": {"face": "(1 1 1)", "terminations": ["Ge (out of Ge2F), with F at 0.57 Å beneath it as cut", "Ge, with F at 0.29 Å, GeF (out of Ge2F) at 0.43 Å and F at 0.60 Å beneath it as cut"]}, "method": {"name": "r²SCAN+rVV10 on a slab", "program": "dft"}, "notes": ["The cut isn't flat, but goes round some atoms.", "The slab's two sides differ, so its energy and stress are their means, and any pair of numbers is in the order of the terminations.", "The slab is bare and stoichiometric. A learned potential (PET-OMat) chose its cut.", "The remaining notes are on the crystal's structure and ground state.", "The gap of a halide in r²SCAN+rVV10 is typically 25 to 35% too narrow, by our tests."], "caution": "Some of these results are doubtful; see the notes after them.", "values": {"mean_surface_energy_J_per_m2": null, "ionisation_energy_eV": null, "electron_affinity_eV": null}, "structure": {"cell": {"a": 17.753, "b": 7.405, "c": 10.041, "beta": 89.93}, "sites": [["Ge", "4a", 0, 0.0583, 0], ["Ge", "4a", 0.0712, 0.4144, 0.6649], ["Ge", "4a", 0.1373, 0.1462, 0.2889], ["Ge", "4a", 0.2181, 0.3239, 0.95], ["Ge", "4a", 0.282, 0.1679, 0.5973], ["Ge", "4a", 0.3529, 0.3911, 0.2349], ["Ge", "4a", 0.4257, 0.0692, 0.8897], ["F", "4a", 0.0624, 0.1428, 0.4365], ["F", "4a", 0.069, 0.3287, 0.2165], ["F", "4a", 0.0784, 0.0234, 0.7126], ["F", "4a", 0.138, 0.4568, 0.9039], ["F", "4a", 0.1598, 0.143, 0.0077], ["F", "4a", 0.2186, 0.4269, 0.1117], ["F", "4a", 0.2189, 0.2257, 0.7831], ["F", "4a", 0.2802, 0.4941, 0.3898], ["F", "4a", 0.3004, 0.1954, 0.9901], ["F", "4a", 0.338, 0.023, 0.7026], ["F", "4a", 0.3481, 0.3659, 0.6574], ["F", "4a", 0.3734, 0.136, 0.4486], ["F", "4a", 0.4312, 0.4956, 0.3457], ["F", "4a", 0.4464, 0.3779, 0.0875], ["F", "4a", 0.4896, 0.1147, 0.292], ["F", "4a", 0.4931, 0.0079, 0.0452]], "relaxed_in": "r²SCAN+rVV10", "starting_structure": "a calculated one from the Materials Project", "slab": {"atoms": 138, "thickness_A": 17.0, "surface_cell": {"a": 9.62, "b": 12.48, "gamma": 76.7}}}, "ground_state": {"method": "r²SCAN+rVV10", "program": "dft", "energy_above_hull_meV_per_atom": 9, "magnetic_order": "none"}, "notes_on_the_results": {"notes": ["As cut, the slab has an electric field inside, from a polar cut or from charge that passes between its sides, and it wasn't relaxed. Another termination of this face needn't have one. Such a field tilts a slab's levels, and makes its energy depend on its thickness. So its figures are unreliable, and none is given as a value.", "The cut breaks 2.6 Ge–F (2.02 to 2.23 Å) bonds per nm², besides 0.9 Ge–F (2.62 Å) contacts, for the two new faces together."], "on_the_method": {"known_error": "None applies, since it gives no value."}}, "run_times": {"this_property": ["The learned potential PET-OMat, first guess at the structure, which DFT may not use (46 atoms): 18 s on 4 vCPUs (AMD EPYC).", "The learned potential PET-OMat, screening and relaxations of candidate slabs, 6 runs: from 2.1 min (at most 128 atoms, 1 face) to 11 min (at most 200 atoms, 8 faces) on 16 vCPUs, summing to 33 min.", "r²SCAN+rVV10 single point, 31 runs: from 13 s (46 atoms, 3×3×3 k-mesh) to 22 min (138 atoms, 48 k-points, cell with vacuum) on 16 vCPUs, summing to 2.3 h.", "r²SCAN+rVV10 relaxation in a fixed cell, 2 runs (6 k-points, cell with vacuum): 3.0 min (92 atoms, 12 steps) and 9.7 min (138 atoms, 20 steps) on 16 vCPUs (AMD EPYC).", "r²SCAN+rVV10 single point with band energies, 2 runs: 10 s (46 atoms, 12 k-points, bands at 1 k-point) and 5.4 min (138 atoms, 6 k-points, bands at 17 k-points, cell with vacuum) on 16 vCPUs (AMD EPYC).", "HSE06 single point with band energies (46 atoms, 12 k-points, bands at 1 k-point): 43 s on 32 vCPUs (AMD EPYC).", "Together these used 51 vCPU-hours.", "These runs were for 11 cuts of its faces together."]}}